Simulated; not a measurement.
{"formula": "C6H5BF2O2", "space_group": "P2_1/c", "property": "band gap", "method": {"name": "HSE06, without phonons or spin–orbit coupling, but for the values that name the coupling", "program": "dft", "known_error": "In our tests on crystals of molecules or rare-gas atoms, HSE06's gap was 2 to 4.6 eV narrower than our G₀W₀'s and 3.8 narrower than one measured band gap, though 0.3 above one edge of absorption."}, "notes": ["Coordinates of k are in the reciprocal axes of the conventional cell."], "values": {"band_gap_eV": 4.58, "gap_type": "direct", "valence_top_at": "zone-boundary point k = (0.5, 0.5, 0)", "conduction_bottom_at": "zone-boundary point k = (0.5, 0.5, 0)", "least_direct_gap_eV": 4.58, "band_gap_with_spin_orbit_eV": 4.58}, "structure": {"cell": {"a": 3.976, "b": 5.085, "c": 30.265, "beta": 92.37}, "sites": [["C", "4e", 0.0475, 0.2623, 0.328], ["C", "4e", 0.0189, 0.7331, 0.1277], ["C", "4e", 0.0866, 0.5798, 0.2019], ["C", "4e", 0.2081, 0.5294, 0.1109], ["C", "4e", 0.2771, 0.1238, 0.6859], ["C", "4e", 0.3369, 0.1546, 0.6417], ["H", "4e", 0.0435, 0.595, 0.2369], ["H", "4e", 0.2036, 0.0777, 0.8172], ["H", "4e", 0.29, 0.608, 0.5464], ["H", "4e", 0.4812, 0.2278, 0.5162], ["H", "4e", 0.4904, 0.1843, 0.1306], ["B", "4e", 0.3015, 0.5056, 0.0613], ["O", "4e", 0.3189, 0.7182, 0.0336], ["O", "4e", 0.385, 0.2355, 0.5456], ["F", "4e", 0.1157, 0.0869, 0.901], ["F", "4e", 0.4138, 0.2015, 0.2155]], "relaxed_in": "r²SCAN+rVV10", "starting_structure": "a measured one from the Crystallography Open Database"}, "ground_state": {"method": "r²SCAN+rVV10", "program": "dft", "energy_above_hull_meV_per_atom": 292, "band_gap_eV": 3.75, "magnetic_order": "none"}, "notes_on_the_results": {"notes": ["Spin–orbit coupling doesn't change the gap in r²SCAN on this structure, and so is taken not to change HSE06's.", "The remaining notes are on the crystal's structure and ground state.", "Its volume ends 6% smaller than in the measured structure from which it began. The calculation leaves out thermal and zero-point expansion.", "Another structure of this formula, in space group P2_1/c too, made of separate C₆H₅BO₂F₂ molecules whose atoms are bonded differently, lies 6 meV per atom below the crystal."]}, "run_times": {"this_property": ["HSE06 single point with band energies (64 atoms, 18 k-points, bands at 6 k-points): 28 s on 32 vCPUs (Intel Xeon).", "r²SCAN single point, 2 runs (64 atoms): 14 s (24 k-points) and 14 s (64 k-points) on 16 vCPUs.", "r²SCAN single point with band energies, 6 runs (64 atoms, 24 k-points): from 9 s (bands at 10 k-points) to 17 s (bands at 52 k-points) on 16 vCPUs, summing to 70 s.", "r²SCAN+SOC single point with band energies (64 atoms, 24 k-points, with a search for the band edges over many further k-points): 35 s on 16 vCPUs (Intel Xeon).", "Together these used 50 vCPU-minutes.", "Of these, the runs added for a study of the band edges with spin–orbit coupling (methods run: r²SCAN, r²SCAN+SOC) used 35 vCPU-minutes.", "A calculation may also rest on runs that weren't added for it."]}}